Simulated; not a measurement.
{"formula": "In2Te3", "space_group": "Imm2", "property": "the electronic and static permittivities, Born charges and optical vibrations at Γ", "method": {"name": "the dielectric response, starting from the crystal as relaxed in revPBE+D3", "program": "our DFT code", "as_run": ["Our DFT code calculated the response to a field and the vibrations at Γ by perturbation theory in revPBE+D3, for the relaxed crystal."], "in_general": "Perturbation theory gives the electronic permittivity and, except in most magnets, the Born charges. Where it can't take the ground state's functional, another stands in. Harmonic vibrations give the ions' part. Against measurements, r²SCAN's electronic permittivity was typically 5% off (HSE06's 2%), at worst 31% high or 66% low, and the top frequency 3%. Across 120 crystals, r²SCAN's static permittivity was typically 4% off below 20, and 21% above. Our DFT code gives the electrons' response and force constants. A repeat uses VASP. Our own scripts take slopes where runs give only forces or Berry phases, impose symmetry and sum rules, find the modes, and apply Gonze and Lee's formulas.", "caveats": ["In our tests r²SCAN's ε∞ was 7% above measurement in GaAs, but 29% in Cu₂O, whose band edge has d states.", "The real crystal is zinc blende with a third of its In sites empty, at random or in a large superstructure. This is a small ordered model of it, in Imm2."]}, "notes": ["Our DFT code calculated the response to a field and the vibrations at Γ by perturbation theory in revPBE+D3, for the relaxed crystal."], "caution": "Some of these results are doubtful; see the notes after them.", "values": {"electronic_permittivity": null, "static_permittivity": null, "refractive_index": null, "birefringence": null, "lowest_optical_vibration_at_Γ_in_cm⁻¹": null, "highest_vibration_at_Γ_without_the_longitudinal_shift_in_cm⁻¹": null, "highest_vibration_at_Γ_with_the_longitudinal_shift_in_cm⁻¹": null}, "structure": {"cell": {"a": 4.333, "b": 13.037, "c": 6.114}, "sites": [["In", "4d", 0, 0.16, 0], ["Te", "2a", 0, 0, 0.2927], ["Te", "4d", 0, 0.3563, 0.1974]], "relaxed_in": "revPBE+D3", "starting_structure": "a calculated one from the Materials Project"}, "notes_on_the_results": {"notes": ["This tool's values are printed only as calculated, and are too unsure to count as results. In revPBE+D3 the least direct gap is only 0.26 eV, which is under the limit that we set for relying on the response to a field.", "Electronic permittivity ε∞, with the ions held: 13.33 along a, 12.05 along b and 12.64 along c, with a mean of 12.67. Well below the gap and above the vibrations, the mean gives a refractive index of 3.560, and the birefringence is 0.180. In revPBE+D3, whose gaps are usually too narrow, the least direct gap is only 0.26 eV, so the index and the figures that follow from it may be too large. In our tests r²SCAN's ε∞ was 7% above measurement in GaAs, but 29% in Cu₂O, whose band edge has d states.", "Born charges in e, as means over directions: In +2.84, Te1 −1.77 (principal values −2.69, −2.21 and −0.42), Te2 −1.96 (principal values −2.68, −2.61 and −0.58). For a shift and a field along c they are +2.87, −2.21 and −1.76.", "Static permittivity, with the ions free and the cell held: 18.6 along a, 14.6 along b and 15.4 along c, with a mean of 16.2. Of the 3.52 that the ions add to the mean, 1.21 comes from the vibration at 138 cm⁻¹ (kinetic energy 50% In and 50% Te), 0.72 from that at 162 cm⁻¹ (52% In and 48% Te) and 0.53 from that at 28 cm⁻¹ (88% Te and 12% In). The polar vibrations' mean frequency, weighted by what each adds and taken over inverse squares, is 65 cm⁻¹.", "Optical vibrations at Γ, without the longitudinal shift, in cm⁻¹: 28*, 43, 60*, 70*, 104*, 126*, 138*, 140, 162*, 163*, 179*, 184*. Those marked * are infrared-active. The lowest one's kinetic energy is 88% Te and 12% In, and the highest one's 59% In and 41% Te. With the field that a long polar wave brings, the highest frequency in any direction is 192 cm⁻¹."], "on_the_method": {"caveats": ["This tool's values are printed only as calculated, and are too unsure to count as results.", "In revPBE+D3, whose gaps are usually too narrow, the least direct gap is only 0.26 eV, so the index and the figures that follow from it may be too large."]}}, "run_times": {"this_calculation": ["Our DFT code, revPBE+D3 DFPT Γ-point phonons, permittivity and Born charges with their ground state (5 atoms, 240 k-points, 2,560-point non-uniform k-mesh for the field's response in a reduced basis): 7.8 min on 16 vCPUs (Intel Xeon)."]}}